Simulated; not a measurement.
{"formula": "PtIr2(NH3)10Cl10", "space_group": "C2/m", "property": "Bader charges", "method": {"name": "r²SCAN+rVV10, with Bader's analysis of the density", "program": "our DFT code", "known_error": "In our tests on over 100 crystals, our DFT code's and VASP's mean charges of an element differed by 0.01 e in the median, and by about 0.3 e at most, in perchlorates, where our DFT code's match a calculation with all the electrons."}, "notes": ["Sites are numbered by element in the order of the structure's list, and are given only where an element's atoms differ by 0.05 e or more.", "A Bader charge is not an oxidation state: in a salt it's usually smaller, and in an alloy it also counts how the atoms share the space.", "Our own script averages the atoms' charges, and gives any maximum of the density on a bond between two like atoms of a non-metal or metalloid to those atoms.", "The values leave out spin–orbit coupling.", "The remaining notes are on the crystal's structure and ground state.", "With spin–orbit coupling a gap in r²SCAN+rVV10 is usually too narrow, so it needn't be nearer the real one than the gap without."], "caution": "The crystal's structure or ground state is in some doubt; see the notes after the results.", "values": {"mean_charges_e": {"Pt": 1.07, "Ir": 1.22, "N": -1.1, "H": 0.43, "Cl": -0.55}, "charges_of_unlike_sites_e": {"Cl1": -0.45, "Cl2": -0.47, "Cl3": -0.6, "Cl4": -0.46, "Cl5": -0.76}, "mean_basin_volumes_Å3": {"Pt": 14.2, "Ir": 14.5, "N": 13.5, "H": 3.3, "Cl": 28.9}}, "structure": {"cell": {"a": 11.046, "b": 7.831, "c": 13.309, "beta": 99.86}, "sites": [["Pt", "2a", 0, 0, 0], ["Ir", "4i", 0.3296, 0, 0.6991], ["N", "4i", 0.5039, 0, 0.7867], ["N", "8j", 0.1138, 0.3114, 0.3942], ["N", "8j", 0.2329, 0.315, 0.2093], ["H", "4i", 0.4304, 0, 0.2596], ["H", "8j", 0.0196, 0.3967, 0.834], ["H", "8j", 0.0232, 0.2777, 0.378], ["H", "8j", 0.1293, 0.35, 0.4689], ["H", "8j", 0.1802, 0.2977, 0.1391], ["H", "8j", 0.1631, 0.201, 0.3927], ["H", "8j", 0.1817, 0.1515, 0.8038], ["H", "8j", 0.2582, 0.3015, 0.7556], ["Cl", "4g", 0, 0.2958, 0], ["Cl", "4i", 0.0084, 0, 0.1774], ["Cl", "4i", 0.1308, 0, 0.5987], ["Cl", "4i", 0.2146, 0, 0.0232], ["Cl", "4i", 0.3182, 0, 0.3773]], "relaxed_in": "r²SCAN+rVV10", "starting_structure": "a measured one from the Crystallography Open Database"}, "ground_state": {"method": "r²SCAN+rVV10", "program": "our DFT code", "energy_above_hull_meV_per_atom": 24, "magnetic_order": "none"}, "notes_on_the_results": {"notes": ["The remaining notes are on the crystal's structure and ground state.", "In our tests on crystals of molecules, so narrow a gap in r²SCAN+rVV10 was typically 25 to 40% narrower than HSE06's."]}, "run_times": {"this_property": ["Our DFT code, r²SCAN+rVV10 single point with Bader charges (53 atoms, 72 k-points): 21 s on 16 vCPUs (AMD EPYC)."]}}